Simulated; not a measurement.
{"formula": "Zr6CO2", "space_group": "P-31m", "property": "electric field gradients and quadrupole couplings", "method": {"name": "r²SCAN", "program": "dft", "known_error": "In our tests on 74 crystals, 83 quadrupole couplings of various elements lay typically 10% from the measured ones, and within 25% four times in five, though small ones can be far off."}, "notes": ["The gradients are for atoms at rest. Vzz is the tensor's principal value of largest size. A coupling is the size of eQVzz/h, for the isotope's tabulated quadrupole moment Q (Stone, IAEA, INDC(NDS)-0833, 2021)."], "caution": "Some of these results are doubtful; see the notes after them.", "structure": {"cell": {"a": 5.683, "c": 5.229}, "sites": [["Zr", "6k", 0.33, 0, 0.2498], ["C", "1a", 0, 0, 0], ["O", "2d", "1/3", "2/3", 0.5]], "relaxed_in": "r²SCAN", "starting_structure": "a calculated one, made by putting other elements into a structure from the Materials Project or the Crystallography Open Database and relaxing it with the learned potential PET-OMat"}, "values": {"sites": {"Zr": {"Vzz_1e21_V_per_m2": -7.61, "asymmetry": 0.1, "isotope": "91Zr", "quadrupole_coupling_size_MHz": 32.4, "highest_NQR_line_MHz": 9.69}, "C": {"Vzz_1e21_V_per_m2": 0.06, "asymmetry": 0.0}, "O": {"Vzz_1e21_V_per_m2": -0.61, "asymmetry": 0.0, "Vzz_axis": "along c", "isotope": "17O", "quadrupole_coupling_size_MHz": 0.378, "highest_NQR_line_MHz": 0.113}}}, "ground_state": {"method": "r²SCAN", "program": "dft", "energy_above_hull_meV_per_atom": 71, "magnetic_order": "none"}, "notes_on_the_results": {"notes": ["By Löwdin's projections, O's p orbital along the axis of Vzz holds 1.66 electrons, and the two across it 1.64 each on average. These counts move charge from anions to cations, so they compare only between sites with like neighbours, and to about 0.03 electron. In our tests an imbalance of under 0.2 electron followed the gradient poorly.", "At Zr and C, a coarser mesh of k-points may change the gradient by up to a quarter, or by 0.04 × 10²¹ V/m² where it is small."]}, "run_times": {"this_property": ["r²SCAN single point with electric field gradients, 2 runs (9 atoms): 7 s (1,452 k-points) and 13 s (3,600 k-points) on 16 vCPUs (AMD EPYC).", "r²SCAN single point (9 atoms, 768 k-points): 17 s on 4 vCPUs (AMD EPYC).", "Together these used 6.5 vCPU-minutes."]}}